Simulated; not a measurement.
{"formula": "RbCrCl3", "space_group": "C2/c", "property": "band gap", "method": {"name": "HSE06, without phonons or spin–orbit coupling", "program": "dft", "known_error": "In our tests on 44 magnetic insulators of 3d metals, HSE06 missed the measured gap, mostly an edge of absorption, by 0.7 eV on average, and was usually too wide."}, "notes": ["The least direct gap is taken within one spin.", "HSE06's band edges were sought on its k-mesh, at points where the ground state's bands lie at or near their edges, and where its own levels pointed to a narrower gap. So a place that symmetry doesn't fix is usually taken from those bands, and is only rough.", "Excitations within a partly filled d shell can absorb light far below this gap.", "Coordinates of k are in the reciprocal axes of the conventional cell.", "The remaining notes are on the crystal's structure and ground state.", "r²SCAN+U+rVV10 can choose the wrong magnetic order, or give one to a crystal that really has none."], "values": {"band_gap_eV": 3.23, "gap_type": "between opposite spins", "valence_top_at": "Γ", "conduction_bottom_at": "zone-boundary point k = (1, 0, −0.5)", "least_direct_gap_eV": 3.31, "least_direct_gap_at": "near k = (0.04, 0.46, 0.02)", "sizes_of_the_largest_moments_within_atomic_spheres_μB": {"Cr": 3.42}}, "structure": {"cell": {"a": 12.089, "b": 6.941, "c": 12.392, "beta": 93.18}, "sites": [["Rb", "8f", 0.166, 0.4816, 0.3712], ["Cr", "4a", 0, 0, 0], ["Cr", "4e", 0, 0.9653, 0.25], ["Cl", "8f", 0.0789, 0.2137, 0.1399], ["Cl", "8f", 0.0842, 0.2738, 0.6428], ["Cl", "8f", 0.1674, 0.0145, 0.9073]], "relaxed_in": "r²SCAN+U+rVV10 (U = 1 eV on Cr)", "starting_structure": "a calculated one from the Materials Project"}, "ground_state": {"method": "r²SCAN+U+rVV10", "program": "dft", "energy_above_hull_meV_per_atom": 0, "band_gap_eV": 1.56, "magnetic_order": "ferrimagnetic"}, "notes_on_the_results": {"notes": ["The valence top is in the spin of the negative moments, and the conduction bottom in the other.", "The remaining notes are on the crystal's structure and ground state.", "Its opposed Cr moments are equal, as in an antiferromagnet, and it counts as ferrimagnetic only because no symmetry relates their sites."]}, "run_times": {"this_property": ["HSE06 single point with band energies (20 atoms, 18 k-points, bands at 6 k-points, spin-polarised): 80 s on 16 vCPUs (AMD EPYC)."]}}